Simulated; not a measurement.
{"formula": "Na2CuCrF7", "space_group": "Pnma", "property": "orbital make-up of the electronic states", "method": {"name": "r²SCAN+U (U = 3 eV on Cu and 1 eV on Cr), with Löwdin's projections of the states", "program": "our DFT code", "known_error": "In our tests on eleven compounds of Cr to Ni, VASP's U, which acts on other orbitals than our DFT code's, gave the d states 1 to 9 points more of the valence edge, in one made the lowest empty state another band's, and moved the d states' centre up by up to 0.4 eV and the anion's p down by up to 0.6 in the five where those were compared, while another choice of orbitals often changes a share by 10 to 60% of itself."}, "notes": ["Our DFT code projects the states on free atoms' orbitals, made orthogonal by Löwdin's method, and our own script averages over energy, so counts and shares are approximate.", "A shell's centre is the mean energy of the middle 80% of its filled states, over all its element's atoms, and its marks are the means around their 10% and 90% points. Its count includes its share of the bonds, so a formally empty shell has one too.", "What a shell has below the lowest energy that is counted, as in the 2s bands of N, O and F, is left out, so its count can be short.", "Energies are from the valence-band top, and states are counted down to −12 eV. A shell may have gaps between its marks, so its centre is a mean and needn't be a level. Weight in a distant band can pull a mark far out, and the centre too.", "The U lowers the filled states of the shell that it acts on and raises the empty ones, so these figures depend on its size.", "The shares of the highest filled and the lowest empty state are means over any states that are degenerate with them. Those within 0.3 eV can differ, since a flatter band nearby can outweigh that state.", "The rest of the states lies in shells that aren't named, such as most elements' outer s, or in no orbital, as between the atoms. Most metals' empty p shells aren't projected on, so their neighbours' counts and shares take in part of that weight.", "The remaining notes are on the crystal's structure and ground state.", "In our tests on five chlorides and bromides, the gap in r²SCAN with a U was up to 1.5 eV too narrow. We have tested no fluoride, whose gap may be several eV too narrow.", "r²SCAN+U can choose the wrong magnetic order, or give one to a crystal that really has none."], "caution": "The crystal's structure or ground state is in some doubt; see the notes after the results.", "values": {"filled_shells": {"Cu 3d": {"electrons_per_atom": 9.1, "centre_eV": -3.38, "lower_mark_eV": -6.0, "upper_mark_eV": -1.3}, "Cr 3d": {"electrons_per_atom": 3.8, "centre_eV": -2.01, "lower_mark_eV": -5.2, "upper_mark_eV": -0.1}, "F 2p": {"electrons_per_atom": 5.7, "centre_eV": -3.66, "lower_mark_eV": -5.5, "upper_mark_eV": -2.2}}, "shares_within_0.3_eV_of_the_valence_band_top_percent": {"Cr 3d": 65, "F 2p": 27, "Cu 3d": 4, "the rest": 4}, "shares_within_0.3_eV_of_the_conduction_band_bottom_percent": {"Cu 3d": 79, "F 2p": 15, "Cr 3d": 2, "the rest": 4}, "shares_of_the_highest_filled_state_percent": {"Cr 3d": 54, "F 2p": 30, "Cu 3d": 13, "the rest": 4}, "shares_of_the_lowest_empty_state_percent": {"Cu 3d": 80, "F 2p": 14, "Cr 3d": 2, "the rest": 4}}, "structure": {"cell": {"a": 10.325, "b": 7.043, "c": 7.525}, "sites": [["Na", "4a", 0, 0, 0], ["Na", "4c", 0.2474, 0.25, 0.2813], ["Cu", "4b", 0, 0, 0.5], ["Cr", "4c", 0.2376, 0.25, 0.7852], ["F", "4c", 0.0076, 0.25, 0.407], ["F", "4c", 0.1535, 0.25, 0.0148], ["F", "4c", 0.3265, 0.25, 0.5589], ["F", "8d", 0.1211, 0.0488, 0.731], ["F", "8d", 0.1483, 0.5473, 0.3495]], "relaxed_in": "r²SCAN+U (U = 3 eV on Cu and 1 eV on Cr)", "starting_structure": "a calculated one from the Materials Project"}, "ground_state": {"method": "r²SCAN+U", "program": "our DFT code", "energy_above_hull_meV_per_atom": 6, "magnetic_order": "antiferromagnetic"}, "notes_on_the_results": {"notes": ["The remaining notes are on the crystal's structure and ground state.", "In its magnetic order, a distortion shifts atoms by up to 0.01 Å, which is averaged out in the structure that is given.", "The electrons with a U may settle in several states, and this is the lowest that a search found in this cell."]}, "run_times": {"this_property": ["Our DFT code, r²SCAN+U single point with density of states (88 atoms, 3×3×3 k-mesh, 6×6×6 k-mesh for the density of states, spin-polarised): 31 min on 16 vCPUs (AMD EPYC)."]}}